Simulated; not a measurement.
{"formula": "YSc4Mg2", "space_group": "Cmmm", "property": "plasma frequency and Fermi velocity", "method": {"name": "r²SCAN", "program": "The DFT code and BoltzTraP2 26.3.1", "known_error": "In our tests on 28 metals, its plasma frequencies missed the measured ones by 13% in the median and were mostly too high, most of all in the magnets Fe and FeSn, at 1.7 and 2.6 times the measured."}, "notes": ["BoltzTraP2 interpolated the bands from 550 irreducible k-points. The sums over the Fermi surface are at 300 K, without spin–orbit coupling. The plasma frequency is Drude's, unscreened. All electrons are taken to have one mean free path λ, which isn't calculated. Correlations that make electrons heavier are left out.", "These are the figures of the magnetic order that is given, and can change much with that order.", "The remaining notes are on the crystal's structure and ground state.", "r²SCAN can give a metal moments that are too large, or that the real one lacks, and can choose the wrong order."], "values": {"plasma_frequency_eV": 2.16, "rms_fermi_velocity_1e5_m_per_s": 2.38, "resistivity_times_mean_free_path_1e-16_ohm_m2": 26.6, "lowest_plasma_frequency_eV": 1.36, "highest_plasma_frequency_eV": 2.7, "resistivity_times_mean_free_path_along_best_axis_1e-16_ohm_m2": 17.8, "resistivity_times_mean_free_path_along_worst_axis_1e-16_ohm_m2": 61.1}, "structure": {"cell": {"a": 4.94, "b": 22.299, "c": 3.268}, "sites": [["Y", "2a", 0, 0, 0], ["Sc", "4i", 0, 0.1507, 0], ["Sc", "4j", 0, 0.4249, 0.5], ["Mg", "4j", 0, 0.2861, 0.5]], "relaxed_in": "r²SCAN", "starting_structure": "a calculated one from the Alexandria database"}, "ground_state": {"method": "r²SCAN", "program": "dft", "energy_above_hull_meV_per_atom": 102, "magnetic_order": "antiferromagnetic"}, "notes_on_the_results": {"notes": ["The plasma frequency is 2.70 eV along c, 2.20 along a and 1.36 along b, with a root mean square of 2.16. On their own k-mesh, these sums have 0.81 states per eV and atom at the Fermi level.", "The resistivity times λ is 17.8 × 10⁻¹⁶ Ω m² along c, 24.8 along a and 61.1 along b, with a harmonic mean of 26.6."]}, "run_times": {"this_property": ["r²SCAN single point with band energies, 5 runs (7 atoms, 520 k-points, spin-polarised): from 23 s (bands at 88 k-points) to 40 s (bands at 320 k-points) on 16 vCPUs, summing to 2.6 min.", "BoltzTraP2, band interpolation and Boltzmann transport, 3 runs (7 atoms): from 5 s (14 bands, 88 irreducible k-points) to 6 s (16 bands, 550 irreducible k-points) on 4 vCPUs (Intel Xeon), summing to 17 s.", "Together these used 42 vCPU-minutes."]}}